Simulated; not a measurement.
{"material": "Hf0.5Zr0.5O2 with uncompensated vacancies on 1.56% of the O sites, stress-free", "series": ["Hf0.5Zr0.5O2 with n uncompensated anion vacancies, in a cell of 32 formula units, stress-free: the number n changes", "Fluorite oxides with 1 uncompensated anion vacancy, in a cell of 32 formula units, stress-free: the host changes"], "method": "Plane-wave PAW DFT in our DFT code, with static nuclei, in a neutral periodic cell of 32 formula units, Hf16Zr16O63. Structures were searched with the learned potential PET-MAD, which also proposed the steps, and relaxed on r²SCAN+rVV10's forces at the k-point (¼, ¼, ¼). Values in r²SCAN, PBEsol and LDA are each relaxed again in that functional, on its own lattice, and HSE06's are single points on the r²SCAN+rVV10 structures. Energies, gaps and charges are taken on four k-points that include Γ, after a search for lower electronic states, which also tries spin in the main method, and in the others if the gap is narrow. A gap is between the last filled and the first empty level there, a defect's included. The smooth cutoff is centred at 570 eV, or 510 eV in HSE06. The cell's edges are free and its angles held, but for the monoclinic phase's own. The polar phase's long axis is a, its polar and spacer layers alternate along b, and its polar axis is c. Space groups are those of the pure oxides. Each phase was tested for a plateau by relaxing its atoms further, towards 0.001 eV/Å, and then its cell if they moved, and any fall of over 0.5 meV per formula unit was kept. The cations are in one fixed quasi-random arrangement. Coordinations are Hoppe's effective ones, with their weighted bond lengths. Uncompensated vacancies were put in one at a time, and r²SCAN+rVV10 tried each on every distinct site of each stress-free phase. The search for the tetragonal phase leans against forms in which Hf and Zr lose their eighth bond, and of two searches for a sevenfold phase, one that keeps it whole is preferred to one that half collapses. Two cells' levels are lined up by the mean electrostatic potential at their O atoms. There is no vibrational, surface or interface energy.", "known_errors": ["The checks against measurements give mean differences, for r²SCAN+rVV10 unless another method is named. Our marks were set beforehand. A value's is in brackets, and changes between compositions or stresses have to be within 50% of their size, with 80% going the right way.", "The polar phase's lattice constants, against measured ones of HfO2 with Ce, Y or Zr and of ZrO2: 0.6% off on 16 values (mark 1%). This met our marks.", "The HSE06 gap, against a film of Hf0.5Zr0.5O2: 6% too high on 1 value (mark 10%). This met our marks.", "The tetragonal phase's energy over the monoclinic's at 0 K, against the heats of that change in hot HfO2 and ZrO2: 28% too high on 2 values (mark 30%); the change is 98% off. This missed our marks.", "Whether the dopants with which one lab found a high remanent polarisation (Y, La, Sr, Ba, Nd, Sm and Er) favour polar over monoclinic HfO2, at 6.25%, more than those with a low one (Al, Ga, In, Mg, Co and Ni): 42 of 42 pairs go the right way. This met our marks. The order within either group wasn't tested.", "Which way HfO2's phases move with more Y, Sr, Ba, Mg or Ce, against experiment: 5 of 6 go the right way. This met our marks. The wrong one is Mg's.", "Other dopants weren't checked, nor the effects of vacancies or strain.", "VASP's r²SCAN+rVV10 differs by 6% on 23 energies (of 36 meV per formula unit on average).", "In undoped crystals, on 33 energies (of 47 meV per formula unit on average), the differences from the RPA are 6% for r²SCAN+rVV10, 33% for r²SCAN, 13% for PBEsol, 35% for LDA and 50% for HSE06.", "A doped cell's stress-free phases are searched twice, the second time harder. So a lower form may remain.", "Another quasi-random arrangement of the dopants changed 84 energies between phases by 24% on average, and 28 meV per formula unit at most."], "energy_over_the_polar_phase_meV_per_formula_unit": {"monoclinic (P2₁/c)": {"r²SCAN+rVV10": -32.8, "r²SCAN": -49.5, "PBEsol": -50.1, "LDA": -37.8, "HSE06": -59.3, "methods_agree_on_the_sign": "yes"}, "antipolar orthorhombic (Pbca)": {"r²SCAN+rVV10": -18.2, "r²SCAN": -14.6, "PBEsol": -15.7, "LDA": -17.6, "HSE06": -12.1, "methods_agree_on_the_sign": "yes"}, "tetragonal (P4₂/nmc)": {"r²SCAN+rVV10": 51.3, "r²SCAN": 53.8, "PBEsol": 48.8, "LDA": 37.4, "HSE06": 51.2, "methods_agree_on_the_sign": "yes"}}, "lowest_of_these": {"r²SCAN+rVV10": "monoclinic", "r²SCAN": "monoclinic", "PBEsol": "monoclinic", "LDA": "monoclinic", "HSE06": "monoclinic"}, "changes": {"from": "Hf0.5Zr0.5O2, stress-free", "the monoclinic (P2₁/c) phase's energy over the polar phase's, in meV per formula unit": {"r²SCAN+rVV10": 6.1, "r²SCAN": 6.2, "PBEsol": 6.3, "LDA": 6.4, "HSE06": 6.3, "methods_agree_on_the_sign": "yes"}, "the antipolar orthorhombic (Pbca) phase's energy over the polar phase's, in meV per formula unit": {"r²SCAN+rVV10": -1.4, "r²SCAN": -1.6, "PBEsol": -1.7, "LDA": -1.7, "HSE06": -1.6, "methods_agree_on_the_sign": "too close to tell"}, "the tetragonal (P4₂/nmc) phase's energy over the polar phase's, in meV per formula unit": {"r²SCAN+rVV10": -2.6, "r²SCAN": -2.6, "PBEsol": -1.7, "LDA": -1.8, "HSE06": -3.0, "methods_agree_on_the_sign": "too close to tell"}, "the polar phase's gap, in eV": {"r²SCAN+rVV10": -2.8, "r²SCAN": -2.82, "PBEsol": -2.59, "LDA": -2.64, "HSE06": -3.3, "methods_agree_on_the_sign": "yes"}, "the polar phase's last filled and first empty levels, in eV": {"HSE06": [3.02, -0.28]}}, "phases": {"polar orthorhombic (Pca2₁)": {"search": "The last vacancy had 64 distinct sites, and r²SCAN+rVV10 refined 6.", "r²SCAN+rVV10": {"a_b_c_A": [5.249, 5.04, 5.054], "volume_per_cation_site_A3": 33.43, "by_element": {"Hf": {"coordination": 6.8, "bond_A": 2.133, "bader_charge_e": 2.73}, "Zr": {"coordination": 6.5, "bond_A": 2.143, "bader_charge_e": 2.62}, "O": {"coordination": 3.4, "bond_A": 2.136, "bader_charge_e": -1.36}}, "mean_anion_shifts_from_fluorite_A": {"tetragonal_along_a": 0.359, "polar_along_c": 0.296, "antipolar_along_c": 0.292}, "rms_shift_from_the_pure_phase_A": 0.04}, "r²SCAN": {"a_b_c_A": [5.264, 5.052, 5.07]}, "PBEsol": {"a_b_c_A": [5.241, 5.034, 5.047]}, "LDA": {"a_b_c_A": [5.197, 4.997, 5.004]}, "gap_eV": {"r²SCAN+rVV10": 1.78, "r²SCAN": 1.76, "PBEsol": 1.44, "LDA": 1.41, "HSE06": 2.42}, "lowest_sites_found": [{"what": "anion vacancy", "bonded_sites": ["Zr", "Zr", "Zr", "Zr"]}]}, "monoclinic (P2₁/c)": {"search": "The last vacancy had 64 distinct sites, and r²SCAN+rVV10 refined 6.", "r²SCAN+rVV10": {"a_b_c_A": [5.26, 5.105, 5.212], "angles_deg": [90.0, 90.0, 99.1], "volume_per_cation_site_A3": 34.55, "by_element": {"Hf": {"coordination": 6.7, "bond_A": 2.129, "bader_charge_e": 2.72}, "Zr": {"coordination": 6.5, "bond_A": 2.137, "bader_charge_e": 2.6}, "O": {"coordination": 3.4, "bond_A": 2.133, "bader_charge_e": -1.35}}}, "r²SCAN": {"a_b_c_A": [5.304, 5.132, 5.206], "angles_deg": [90.0, 90.0, 99.4]}, "PBEsol": {"a_b_c_A": [5.272, 5.11, 5.197], "angles_deg": [90.0, 90.0, 99.5]}, "LDA": {"a_b_c_A": [5.214, 5.063, 5.166], "angles_deg": [90.0, 90.0, 99.4]}, "gap_eV": {"r²SCAN+rVV10": 1.74, "r²SCAN": 1.73, "PBEsol": 1.32, "LDA": 1.26, "HSE06": 2.39}, "last_filled_and_first_empty_levels'_shifts_from_the_polar_phase_eV": {"HSE06": [-0.05, -0.08]}, "lowest_sites_found": [{"what": "anion vacancy", "bonded_sites": ["Zr", "Zr", "Zr", "Zr"]}]}, "antipolar orthorhombic (Pbca)": {"search": "The last vacancy had 64 distinct sites, and r²SCAN+rVV10 refined 6.", "r²SCAN+rVV10": {"a_b_c_A": [5.24, 5.012, 5.056], "volume_per_cation_site_A3": 33.2, "by_element": {"Hf": {"coordination": 6.9, "bond_A": 2.135, "bader_charge_e": 2.73}, "Zr": {"coordination": 6.6, "bond_A": 2.145, "bader_charge_e": 2.61}, "O": {"coordination": 3.4, "bond_A": 2.138, "bader_charge_e": -1.36}}}, "r²SCAN": {"a_b_c_A": [5.249, 5.026, 5.072]}, "PBEsol": {"a_b_c_A": [5.233, 5.006, 5.049]}, "LDA": {"a_b_c_A": [5.194, 4.968, 5.006]}, "gap_eV": {"r²SCAN+rVV10": 1.79, "r²SCAN": 1.77, "PBEsol": 1.42, "LDA": 1.38, "HSE06": 2.43}, "last_filled_and_first_empty_levels'_shifts_from_the_polar_phase_eV": {"HSE06": [-0.02, -0.01]}, "lowest_sites_found": [{"what": "anion vacancy", "bonded_sites": ["Zr", "Zr", "Zr", "Zr"]}]}, "tetragonal (P4₂/nmc)": {"search": "The last vacancy had 64 distinct sites, and r²SCAN+rVV10 refined 6.", "r²SCAN+rVV10": {"a_b_c_A": [5.183, 5.062, 5.062], "volume_per_cation_site_A3": 33.2, "by_element": {"Hf": {"coordination": 6.6, "bond_A": 2.141, "bader_charge_e": 2.74}, "Zr": {"coordination": 6.5, "bond_A": 2.154, "bader_charge_e": 2.62}, "O": {"coordination": 3.3, "bond_A": 2.147, "bader_charge_e": -1.36}}, "rms_shift_from_the_pure_phase_A": 0.04, "share_of_Hf_and_Zr_with_eight_bonds_of_those_that_vacancies_allow": 1}, "r²SCAN": {"a_b_c_A": [5.208, 5.073, 5.073]}, "PBEsol": {"a_b_c_A": [5.168, 5.055, 5.055]}, "LDA": {"a_b_c_A": [5.103, 5.015, 5.015]}, "gap_eV": {"r²SCAN+rVV10": 1.63, "r²SCAN": 1.64, "PBEsol": 1.29, "LDA": 1.22, "HSE06": 2.28}, "last_filled_and_first_empty_levels'_shifts_from_the_polar_phase_eV": {"HSE06": [0.22, 0.08]}, "lowest_sites_found": [{"what": "anion vacancy", "bonded_sites": ["Zr", "Zr", "Zr", "Zr"]}]}, "non-polar orthorhombic (Pbcn)": {"search": "The last vacancy had 64 distinct sites, and r²SCAN+rVV10 refined 6.", "not_found": "In r²SCAN+rVV10 it relaxed to a structure nearer to the polar phase. It ended 0.04 Å rms from the pure polar phase, with 0 atoms over 0.7 Å from its sites, and 2% of the way to the monoclinic phase. That end lies at -0.2 meV per formula unit from the polar phase."}}, "r²SCAN+rVV10_structure_of_the_polar_phase": {"cell_A": [[10.499, 0.0, 0.0], [0.0, 10.079, 0.0], [0.0, 0.0, 10.108]], "fractional_positions": {"Hf": "0.0158 0.0087 0.0002; 0.0159 0.0093 0.4998; 0.9830 0.2397 0.7491; 0.0160 0.5083 0.5009; 0.9836 0.7411 0.2496; 0.2662 0.2424 0.5004; 0.2665 0.7410 0.5004; 0.4839 0.2418 0.2507; 0.4839 0.2410 0.7500; 0.5164 0.5087 0.0010; 0.5160 0.5088 0.5001; 0.4843 0.7403 0.2508; 0.7340 0.0088 0.7499; 0.7663 0.2402 0.9994; 0.7654 0.2411 0.5003; 0.7664 0.7413 0.0009", "Zr": "0.9844 0.2421 0.2499; 0.0129 0.5089 0.9965; 0.9857 0.7409 0.7513; 0.2341 0.0086 0.2511; 0.2335 0.0093 0.7479; 0.2656 0.2424 0.9993; 0.2336 0.5090 0.2488; 0.2334 0.5072 0.7507; 0.2670 0.7430 0.0011; 0.5165 0.0093 0.0003; 0.5155 0.0091 0.4995; 0.4844 0.7414 0.7496; 0.7346 0.0088 0.2499; 0.7345 0.5083 0.2500; 0.7340 0.5074 0.7501; 0.7667 0.7419 0.5006", "O": "0.1330 0.1435 0.1244; 0.1170 0.1455 0.3762; 0.1318 0.1461 0.6243; 0.1159 0.1450 0.8750; 0.0657 0.4116 0.1846; 0.1839 0.4122 0.4346; 0.0640 0.4094 0.6809; 0.1835 0.4148 0.9339; 0.1309 0.6456 0.1198; 0.1169 0.6466 0.3765; 0.1335 0.6473 0.6321; 0.0655 0.9103 0.1813; 0.1842 0.9113 0.4345; 0.0639 0.9128 0.6808; 0.1815 0.9080 0.9280; 0.3838 0.1066 0.1257; 0.3668 0.1074 0.3754; 0.3833 0.1063 0.6248; 0.3669 0.1061 0.8749; 0.3159 0.3392 0.1825; 0.4333 0.3404 0.4315; 0.3146 0.3355 0.6827; 0.4337 0.3415 0.9297; 0.3845 0.6051 0.1255; 0.3671 0.6058 0.3755; 0.3832 0.6050 0.6241; 0.3627 0.6077 0.8754; 0.3160 0.8382 0.1848; 0.4337 0.8386 0.4319; 0.3160 0.8397 0.6798; 0.4351 0.8406 0.9317; 0.6333 0.1464 0.1257; 0.6169 0.1468 0.3756; 0.6331 0.1456 0.6258; 0.6179 0.1458 0.8750; 0.5646 0.4111 0.1813; 0.6834 0.4108 0.4332; 0.5641 0.4105 0.6815; 0.6839 0.4104 0.9338; 0.6327 0.6459 0.1255; 0.6161 0.6449 0.3758; 0.6330 0.6437 0.6255; 0.6159 0.6441 0.8767; 0.5652 0.9108 0.1837; 0.6845 0.9119 0.4333; 0.5659 0.9120 0.6830; 0.6861 0.9109 0.9322; 0.8832 0.1049 0.1240; 0.8668 0.1064 0.3760; 0.8821 0.1042 0.6247; 0.8673 0.1025 0.8748; 0.8152 0.3387 0.1799; 0.9325 0.3410 0.4329; 0.8146 0.3370 0.6822; 0.9332 0.3363 0.9295; 0.8820 0.6065 0.1261; 0.8683 0.6055 0.3758; 0.8841 0.6044 0.6255; 0.8670 0.6061 0.8758; 0.8155 0.8384 0.1822; 0.9343 0.8409 0.4299; 0.8148 0.8384 0.6843; 0.9368 0.8364 0.9362"}}, "run_times": ["one phase's search with PET-MAD, and its r²SCAN+rVV10 relaxations in our DFT code, 5 runs (96 atoms): 59 to 85 s each on 4 vCPUs (AMD EPYC).", "r²SCAN+rVV10 single points in our DFT code with a vacancy on each distinct site, and relaxations with steps from PET-MAD, 4 runs (95 atoms): 2,532 to 3,809 s each on 4 vCPUs (AMD EPYC).", "tighter r²SCAN+rVV10 relaxations of the phases in our DFT code, 4 runs (95 atoms): 46 to 83 s each on 8 vCPUs (AMD EPYC, Intel Xeon).", "r²SCAN+rVV10 single points in our DFT code with a vacancy on each distinct site, and relaxations with steps from PET-MAD (95 atoms): 2,154 s on 8 vCPUs (AMD EPYC).", "r²SCAN+rVV10 single points in our DFT code, with a search for lower electronic states and Bader charges (95 atoms): 1,303 s on 16 vCPUs (AMD EPYC).", "the phases, bands and saddle relaxed again in r²SCAN, in our DFT code, with steps from PET-MAD (95 atoms): 2,780 s on 8 vCPUs (AMD EPYC).", "tighter r²SCAN relaxations of the phases in our DFT code (95 atoms): 219 s on 8 vCPUs (AMD EPYC).", "r²SCAN single points in our DFT code, with a search for lower electronic states (95 atoms): 236 s on 16 vCPUs (AMD EPYC).", "the phases, bands and saddle relaxed again in PBEsol, in our DFT code, with steps from PET-MAD (95 atoms): 1,272 s on 8 vCPUs (AMD EPYC).", "tighter PBEsol relaxations of the phases in our DFT code (95 atoms): 231 s on 8 vCPUs (Intel Xeon).", "PBEsol single points in our DFT code, with a search for lower electronic states (95 atoms): 53 s on 16 vCPUs (AMD EPYC).", "the phases, bands and saddle relaxed again in LDA, in our DFT code, with steps from PET-MAD (95 atoms): 1,393 s on 8 vCPUs (AMD EPYC).", "tighter LDA relaxations of the phases in our DFT code (95 atoms): 116 s on 8 vCPUs (AMD EPYC).", "LDA single points in our DFT code, with a search for lower electronic states (95 atoms): 63 s on 16 vCPUs (AMD EPYC).", "HSE06 single points in our DFT code, with a search for lower electronic states (95 atoms): 66 s on one H200."]}